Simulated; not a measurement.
{"formula": "Hf3Ga3Al2", "space_group": "Cmcm", "property": "relaxed structure and formation energy", "method": {"name": "r²SCAN", "program": "dft", "known_error": "On alloys and other crystals with few anions or none in our tests, it missed measured formation enthalpies by 0.05 eV per atom and volumes by 1.5% on average. Its competing phases and elements may have used any of our builds. Put on one zero, their energies agreed within 0.13 meV per atom in nine of ten, but about one magnetic run in fifty ended in another state."}, "notes": ["A learned potential took the relaxation's first steps, and DFT finished it. No distortion of lower symmetry was looked for, except any that an order of spins or orbitals brings, so the crystal may be unstable against one.", "The values with spin–orbit coupling rest on a further run, with no atom moved. All the others leave it out.", "The hull is built from a list of measured and predicted phases of these elements, in the same method. Most of those were relaxed by a learned potential and then loosely by DFT, which in a few left the potential's cell as it was.", "In our tests the cohesive energies of 22 transition metals missed by 0.4 eV per atom on average, and a compound carries its elements' errors in proportion.", "The states at the Fermi level are averaged over about 0.1 eV.", "A label such as Hf1 counts that element's sites, in the structure's order.", "The formation energy is relative to hcp Hf, α-Ga and fcc Al.", "Our list of phases has no other structure of this formula, so none was compared."], "structure": {"cell": {"a": 3.952, "b": 10.363, "c": 13.693}, "sites": [["Hf", "4c", 0, 0.142, 0.25], ["Hf", "8f", 0, 0.4392, 0.1155], ["Ga", "4c", 0, 0.8705, 0.25], ["Ga", "8f", 0, 0.1093, 0.0386], ["Al", "8f", 0, 0.2777, 0.6066]], "relaxed_in": "r²SCAN", "before_relaxation": {"source": "a calculated one from the Alexandria database", "space_group": "Cmcm", "cell": {"a": 3.976, "b": 10.416, "c": 13.805}, "sites": [["Hf", "4c", 0, 0.1434, 0.25], ["Hf", "8f", 0, 0.44, 0.1154], ["Ga", "4c", 0, 0.8736, 0.25], ["Ga", "8f", 0, 0.1104, 0.0382], ["Al", "8f", 0, 0.2771, 0.6082]]}}, "values": {"formation_energy_eV_per_atom": -0.518, "energy_above_hull_meV_per_atom": 29, "cohesive_energy_eV_per_atom": 4.87, "band_gap_eV": 0.0, "states_at_fermi_level_per_eV_per_atom": 0.31, "unenhanced_sommerfeld_coefficient_mJ_per_K2_per_mol_of_atoms": 0.72, "density_g_per_cm3": 9.46, "volume_Å3_per_atom": 17.52, "magnetic_order": "none", "formation_energy_with_spin_orbit_eV_per_atom": -0.519, "band_gap_with_spin_orbit_eV": 0.0, "states_at_fermi_level_with_spin_orbit_per_eV_per_atom": 0.32, "dimensions_of_bonding": 3, "is_polar": false, "nearest_neighbours_Å": {"Ga–Al": 2.48, "Hf–Ga": 2.79}, "neighbours": {"Hf1": "5 Ga (1 at 2.81, 2 at 2.91 and 2 at 3.08 Å), 4 Al at 2.91 Å and 6 Hf (4 at 3.42 and 2 at 3.59 Å)", "Hf2": "6 Ga (2 at 2.79, 2 at 2.85 and 2 at 2.93 Å), 3 Al (1 at 2.94 and 2 at 3.00 Å) and 5 Hf at 3.40 to 3.68 Å [1 more Al at 3.47 Å]", "Ga1": "2 Al at 2.49 Å (104° apart) and 7 Hf (4 at 2.79, 1 at 2.81 and 2 at 3.08 Å)", "Ga2": "3 Al (2 at 2.48 and 1 at 2.65 Å), 1 Ga at 2.50 Å and 5 Hf (2 at 2.85, 1 at 2.91 and 2 at 2.93 Å)", "Al": "4 Ga (2 at 2.48, 1 at 2.49 and 1 at 2.65 Å) and 5 Hf (2 at 2.91, 1 at 2.94 and 2 at 3.00 Å)"}, "shortest_distances_of_other_pairs_Å": {"Al–Al": 3.57}, "lowest_mixture_of_other_formulas": [{"formula": "Hf2Ga2Al", "space_group": "Fdd2", "share_of_atoms": 0.833, "formation_energy_eV_per_atom": -0.566, "structure_is_from": "OQMD"}, {"formula": "HfGaAl2", "space_group": "I4/mmm", "share_of_atoms": 0.167, "formation_energy_eV_per_atom": -0.451, "structure_is_from": "Alexandria"}], "energy_above_that_mixture_meV_per_atom": 29}, "notes_on_the_results": {"notes": ["No lower state came from starting with parallel spins."]}, "run_times": {"relaxation_and_ground_state": ["The learned potential PET-MAD, first guess at the structure, which DFT may not use (16 atoms): 11 s on 4 vCPUs (AMD EPYC).", "r²SCAN single point, 2 runs (16 atoms): 29 s (180 k-points, light settings) and 36 s (40 k-points, spin-polarised) on 4 vCPUs (Intel Xeon).", "r²SCAN single point, 3 runs (16 atoms): from 8 s (180 k-points, spin-polarised, light settings) to 37 s (320 k-points) on 16 vCPUs, summing to 68 s.", "r²SCAN relaxation (16 atoms, 180 k-points, 5 steps): 41 s on 16 vCPUs (Intel Xeon).", "r²SCAN single point with band energies (16 atoms, 160 k-points, bands at 169 k-points): 42 s on 16 vCPUs (Intel Xeon).", "r²SCAN single point with density of states (16 atoms, 96 k-points, 768-point k-mesh for the density of states): 11 s on 16 vCPUs (AMD EPYC).", "r²SCAN+SOC single point with density of states (16 atoms, 96 k-points, 768-point k-mesh for the density of states): 39 s on 16 vCPUs (AMD EPYC).", "Together these used 59 vCPU-minutes."]}}